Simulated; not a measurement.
{"formula": "BaSn2Bi", "space_group": "Cmcm", "property": "plasma frequency and Fermi velocity", "method": {"name": "r²SCAN+rVV10", "program": "The DFT code and BoltzTraP2 26.3.1", "known_error": "In our tests on 28 metals, its plasma frequencies missed the measured ones by 13% in the median and were mostly too high, most of all in the magnets Fe and FeSn, at 1.7 and 2.6 times the measured."}, "notes": ["BoltzTraP2 interpolated the bands from 6498 irreducible k-points. The sums over the Fermi surface are at 300 K, without spin–orbit coupling. The plasma frequency is Drude's, unscreened. All electrons are taken to have one mean free path λ, which isn't calculated. Correlations that make electrons heavier are left out."], "values": {"plasma_frequency_eV": 4.38, "rms_fermi_velocity_1e5_m_per_s": 6.42, "resistivity_times_mean_free_path_1e-16_ohm_m2": 18.4, "lowest_plasma_frequency_eV": 2.99, "highest_plasma_frequency_eV": 5.75, "resistivity_times_mean_free_path_along_best_axis_1e-16_ohm_m2": 12.1, "resistivity_times_mean_free_path_along_worst_axis_1e-16_ohm_m2": 32.6}, "structure": {"cell": {"a": 7.284, "b": 7.012, "c": 10.25}, "sites": [["Ba", "4a", 0, 0, 0], ["Sn", "8g", 0.2092, 0.3109, 0.25], ["Bi", "4b", 0, 0.5, 0]], "relaxed_in": "r²SCAN+rVV10", "starting_structure": "a calculated one from the Alexandria database"}, "ground_state": {"method": "r²SCAN+rVV10", "program": "dft", "energy_above_hull_meV_per_atom": 113, "magnetic_order": "none"}, "notes_on_the_results": {"notes": ["The plasma frequency is 5.75 eV along c, 3.95 along b and 2.99 along a, with a root mean square of 4.38. On their own k-mesh, these sums have 0.58 states per eV and atom at the Fermi level.", "The resistivity times λ is 12.1 × 10⁻¹⁶ Ω m² along c, 19.9 along b and 32.6 along a, with a harmonic mean of 18.4.", "The remaining notes are on the crystal's structure and ground state.", "Another structure of this formula, one from the Materials Project in space group Cm, lies 79 meV per atom below the crystal."]}, "run_times": {"this_property": ["r²SCAN+rVV10 single point with band energies, 13 runs (8 atoms, 192 k-points): from 8 s (bands at 62 k-points) to 2.3 min (bands at 2,166 k-points) on 16 vCPUs, summing to 8.7 min.", "BoltzTraP2, band interpolation and Boltzmann transport, 5 runs (8 atoms): from 4 s (4 bands, 62 irreducible k-points) to 36 s (5 bands, 2,373 irreducible k-points) on 4 vCPUs (AMD EPYC), summing to 61 s.", "BoltzTraP2, band interpolation and Boltzmann transport (8 atoms, 5 bands, 6,498 irreducible k-points): 2.3 min on 32 vCPUs (AMD EPYC).", "Together these used 3.6 vCPU-hours."]}}